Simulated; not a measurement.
{"formula": "C16H14Cl2N2", "space_group": "P-1", "property": "spin–orbit splittings at the band edges", "method": {"name": "r²SCAN with spin–orbit coupling", "program": "dft", "known_error": "In our tests on 11 semiconductors with no atom heavier than tellurium, r²SCAN's split-off energies were typically 5% under the measured ones (in Carrier and Wei, arXiv:cond-mat/0403409), while its gaps are usually too narrow, and its spin splittings have had only one test against measurement (Sakano et al., arXiv:1205.3005)."}, "notes": ["The bands, and so the gap, were made self-consistent with spin–orbit coupling, with no atom moved.", "The crystal has an inversion, which with time reversal keeps every level twofold, so no band's spins are split.", "Coordinates of k are in the reciprocal axes of the conventional cell.", "The remaining notes are on the crystal's structure and ground state.", "In a crystal of molecules, the gap in r²SCAN+rVV10 was typically 35 to 45% narrower than by G₀W₀ in our tests."], "values": {"r²SCAN_gap_without_the_coupling_eV": 3.18, "r²SCAN_gap_with_the_coupling_eV": 3.18, "valence_top_at": "zone-boundary point k = (0, 0.5, 0.5)", "conduction_bottom_at": "near k = (0.29, −0.15, 0.08)", "valence_spin_splitting_meV": 0, "valence_spin_splitting_coefficient_α_eV_Å": 0, "conduction_spin_splitting_meV": 0, "conduction_spin_splitting_coefficient_α_eV_Å": 0}, "structure": {"cell": {"a": 6.846, "b": 9.954, "c": 10.116, "alpha": 86.89, "beta": 85.58, "gamma": 75.7}, "sites": [["C", "2i", 0.0215, 0.3005, 0.2922], ["C", "2i", 0.0258, 0.5304, 0.1932], ["C", "2i", 0.1041, 0.566, 0.3206], ["C", "2i", 0.1719, 0.2685, 0.3991], ["C", "2i", 0.1742, 0.1514, 0.4818], ["C", "2i", 0.2644, 0.322, 0.1109], ["C", "2i", 0.2718, 0.2182, 0.0222], ["C", "2i", 0.3048, 0.3515, 0.4195], ["C", "2i", 0.3074, 0.1165, 0.5815], ["C", "2i", 0.378, 0.7013, 0.9388], ["C", "2i", 0.3771, 0.8021, 0.0286], ["C", "2i", 0.4492, 0.1559, 0.9515], ["C", "2i", 0.4423, 0.3619, 0.1323], ["C", "2i", 0.4426, 0.3114, 0.5177], ["C", "2i", 0.4459, 0.1942, 0.599], ["C", "2i", 0.45, 0.4677, 0.2332], ["H", "2i", -0.001, 0.7983, 0.7395], ["H", "2i", 0.0009, 0.5534, 0.4053], ["H", "2i", 0.0709, 0.0874, 0.4668], ["H", "2i", 0.0918, 0.5767, 0.106], ["H", "2i", 0.1261, 0.6433, 0.6645], ["H", "2i", 0.1381, 0.427, 0.8066], ["H", "2i", 0.1108, 0.6749, 0.3164], ["H", "2i", 0.1339, 0.1879, 0.0071], ["H", "2i", 0.2389, 0.6725, 0.9218], ["H", "2i", 0.3981, 0.5586, 0.7308], ["H", "2i", 0.4299, 0.5713, 0.1855], ["H", "2i", 0.4522, 0.0761, 0.8825], ["H", "2i", 0.4466, 0.8358, 0.3252], ["H", "2i", 0.4549, 0.6238, 0.467], ["N", "2i", 0.0727, 0.3811, 0.1759], ["N", "2i", 0.3028, 0.4781, 0.3463], ["Cl", "2i", 0.1546, 0.8798, 0.1198], ["Cl", "2i", 0.302, 0.9721, 0.686]], "relaxed_in": "r²SCAN+rVV10", "starting_structure": "a measured one from the Crystallography Open Database"}, "ground_state": {"method": "r²SCAN+rVV10", "program": "dft", "energy_above_hull_meV_per_atom": 283, "magnetic_order": "none"}, "notes_on_the_results": {"notes": ["Without the coupling, neither edge is a threefold level that lies clear of the other bands, so no split-off energy is given."]}, "run_times": {"this_property": ["r²SCAN single point, 2 runs (68 atoms): 13 s (18 k-points) and 20 s (72 k-points) on 16 vCPUs.", "r²SCAN single point with band energies, 3 runs (68 atoms, 18 k-points): from 24 s (bands at 30 k-points) to 42 s (bands at 52 k-points) on 16 vCPUs (Intel Xeon), summing to 1.7 min.", "r²SCAN+SOC single point with band energies (68 atoms, 18 k-points, with a search for the band edges over many further k-points): 42 s on 16 vCPUs (Intel Xeon).", "Together these used 47 vCPU-minutes."]}}